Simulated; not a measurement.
{"title": "F₂ replacing H on (*Ge)₃GeH, on Ge(111), with one H on each top Ge atom", "sort": "exchange of an end group", "process": "chemical etching, by neutral molecules or atoms in a vacuum, with no ions, light or solvent", "equation": "(*Ge)₃GeH + F₂(g) → (*Ge)₃GeF + HF(g)", "notation": "A star marks an atom that is bound to the rest of the solid, a dot a dangling bond, and (g) one molecule or atom in the gas.", "surface": "Ge(111), with one H on each top Ge atom.", "molecules": ["F₂, fluorine"], "series": [{"series": "A molecule breaks one of a surface atom's bonds (the proton's relay: none; the surface: Ge(111), with one H on each top Ge atom; the site: 1; the bond: to H; the atom's end groups: H; the atom's bonds to the solid: 3)", "what_changes": "the etchant", "here": "F₂"}, {"series": "A molecule breaks one of a surface atom's bonds (the etchant: F₂; the proton's relay: none; the atom's end groups: H; the atom's bonds to the solid: 3; the kind of bond: an end group's)", "what_changes": "the surface and its site", "here": "Ge(111), with one H on each top Ge atom; site 1; (*Ge)₃GeH; bond to H"}], "method": {"slab": "The slab was cut from the bulk crystal, with 3 bilayers and an H-capped back. The lowest bilayer and its H are held. For this record DFT relaxed all but the 27 held atoms of the slab's 72 (Ge₅₄H₁₈), in a periodic cell of 12.00 by 12.00 Å at 120° (1.25 nm²) that is 25 Å high. The cell's sides and the held atoms' places were set beforehand, with our DFT code, another plane-wave PAW code.", "dft": "Plane-wave PAW DFT in VASP 6.6.1, with a cutoff of 500 eV, a 2×2 mesh of k-points shifted from Γ by 0.5 and 0.5 of a step, Gaussian smearing of 0.01 eV and a dipole correction. Each gas is one molecule in a box, at the same cutoff. The PAW datasets are VASP's F_GW_new, Ge_GW, Ge_d and H_GW, whose projectors are applied in real space on slabs. Of an element's two, the one with the d shell as valence is for its atoms in the bonds that the search named, those that leave, those bound to N, O or F before the step, and a gas's. Structures were converged on r²SCAN+rVV10's own forces, to 0.03 eV/Å unless a doubt says otherwise, by our optimiser, in which a learned potential only chooses the next point. Each energy is then a single point from a fresh start, with its total moment held at a whole number. Where a closed shell on a slab had orbitals that polarise easily, or a narrow gap, a start with opposed moments was tried too, and a triplet if that won, if the gap was narrow or, in r²SCAN+rVV10, if one atom had filled and empty levels close together. A molecule with a small gap was tried at other total moments. Other methods began from r²SCAN+rVV10's moments, and on a slab kept an open shell's total. The lowest state is given, and that search can miss a lower one. The values in HSE06-D3(BJ), rev-vdW-DF2 and RPBE are such single points on r²SCAN+rVV10's structures, and not those methods' own minima or saddles. RPBE has no dispersion term, so can put a state that dispersion binds, as it does a large adsorbed molecule, far too high. Short launches in RPBE start each run, seed its spins, and print the charges of r²SCAN+rVV10's orbitals, which they then hold still. Their energies and forces, of which VASP can warn, aren't used. HSE06's exact exchange is on VASP's coarser grid (PRECFOCK = Fast), which by an estimate puts about 1% of such cases off by 0.02 to 0.05 eV, or over 10% of a small value.", "search": "Paths were searched with the potential PET-MAD (PET-MAD-S 1.6, learned from r²SCAN without spin), with D3(BJ) added. From 1 choice of reacting atoms it relaxed 80 poses with the bonds half made, tried to climb from 16 of them to saddles, and drove the bonds from 26 other starts, and found 4 paths, repeats included. One of the lowest paths was then tried in DFT. A path, or another reaction altogether, may exist. Beside those counts, a second search from 35 new starts, with another learned potential, offered DFT no further path. Paths that begin after some other reaction were refused. That was so for 5 of the first search's tries, so another reaction may come first. The lowest product was also sought by a second search, from new starts. In a further try DFT led the etchant to the bond along 1 open line, which PET-MAD had helped to choose. On a line, one of the etchant's atoms was held near points 0.2 Å apart while the rest relaxed roughly, and was then let go. Saddles were sought freely from the humps of any line that ended as asked. Of 1 start, none gave the step's new bonds with no other change, and 1 took the etchant to another atom or bond.", "zero_point_terms": "They are harmonic, from the vibrations of 7 atoms at and around the reacting bonds, with all the others held. DFT's are from central differences of 0.03 Å, which soften the turning of an X–H, so that a free H₂'s or HF's reads up to about 200i cm⁻¹. "}, "known_errors": ["Where 17 saddles from the same search were set against experiments, mostly for small molecules on silicon and metals, r²SCAN+rVV10's energy from the gas was off by 0.38 eV on average (70% of their mean size), and too low in 16. Against seven measured activation energies of eliminations from silanes, halodisilanes and germanes in the gas, r²SCAN+rVV10 with zero-point terms was off by 0.18 eV on average (8%), and missed our mark on the changes between like reactions (0.28 eV off, or about 100% of their mean size). On those molecules ωB97M-V (7%) and CCSD(T) (5%) met our marks. The highest step of one atom's removal didn't predict the measured activation energies of eight whole etches of Si and SiO₂, and missed our mark. Three of those, all by halogens or their atoms, had a stage for which no path to a stable product was found, and the other five were off by 0.8 eV on average (about 80%). These checks, and any counts of repeated searches, are from calculations in our DFT code, another code. The quickest 26 of 28 steps that were searched afresh in both codes had the same sort of outcome, though in one a search found only a part of the path. Their r²SCAN+rVV10 barriers and other energies differed by a mean 0.018 eV (under 2%), and by at most 0.05 eV but for two reaction energies (0.13 and 0.28 eV), whose searches probably found different products. The other 2 weren't compared.", "In a random 44 steps with a whole barrier, a harder search from another seed moved that by a mean 0.04 eV (3%), and lowered no highest saddle by over 0.05 eV, but in two it found only a barrier 0.3 or 0.5 eV (5 or 48%) higher. Of eight with a partial or stray path, it lowered one by 1.05 eV (75% of those barriers' mean). Of 11 with no barrier, it gave a saddle in one. ", "Energies are electronic ones, extrapolated to no smearing, with no zero-point, thermal or entropy terms and no spin–orbit coupling. They hold for this slab and coverage, and the slab's size wasn't varied for this case."], "doubts": ["In this step both of the molecule's halves form new bonds. A step in which one atom is taken and the rest escapes as a radical wasn't searched, and may be easier."], "reacting_bonds": {"mechanism_searched": "The reacting Ge atom gains F, and the H atom from which it parts gains F.", "where_the_product's_search_began": "directly", "bonds_to_form": ["Ge46–F73", "H64–F74"], "bonds_to_break": ["F73–F74", "Ge46–H64"]}, "outcome": "No path for this step was found, so the barrier is unknown. The search ended thus: “The etchant had already reacted where the path began.” The product is the lowest that a separate search with the potential found, relaxed by DFT. But a freer search for the etchant's first reaction there, which has a record of its own, did find a path on which this bond parts.", "values": [{"quantity": "barrier", "definition": "No path was found.", "eV": null}, {"quantity": "reaction energy", "definition": "The energy of the products apart less that of the reactants apart. It's negative where the step releases energy.", "eV": {"r²SCAN+rVV10": -6.04, "HSE06-D3(BJ)": -6.05, "rev-vdW-DF2": -5.84, "RPBE": -5.73}, "agreement": "The slab's 3 methods with dispersion agree on the sign, and span 0.21 eV, or 3% of r²SCAN+rVV10's value. RPBE, without dispersion, has the same sign as r²SCAN+rVV10.", "zero_point_term_to_add_eV": {"r²SCAN+rVV10": 0.04}}], "states": {"about": "All of these are r²SCAN+rVV10's, unless a key names another method. An atom's number is its place in the cell, and a bonded neighbour is any atom within about 1.3 times the sum of the covalent radii, which at a saddle can be a mere contact. Stiff vibrations are the harmonic ones above 1300 cm⁻¹, of the atoms around the reacting bonds alone. A slab's gap and edges are those of the whole thin slab at its k-points, surface states and underside included, so they aren't the material's own. Those points omit Γ, so they can overstate even the slab's gap, and serve only to compare states. Where a molecule has no bound empty level, its LUMO is a state of its box. The dipole is the whole cell's, and is positive where its positive end is on top. Bader's charges are left out where their basins were doubtful, and on a slab with covalent bonds between like atoms, where their signs can mislead. Hirshfeld's are on another scale, and are usually several times smaller. ", "in_order": [{"state": "the surface before the step", "is": "a minimum", "lengths_Å": {"Ge46–H64": 1.54}, "stiff_vibrations_per_cm": [2041], "bonded_neighbours_Å": {"Ge46": "H64 1.54, Ge40 2.44, Ge39 2.44, Ge37 2.44", "H64": "Ge46 1.54"}, "hirshfeld_charges_e": {"Ge46": 0.05, "H64": -0.06}, "gap_eV": {"r²SCAN+rVV10": 1.49, "HSE06-D3(BJ)": 1.82}, "band_edges_from_the_vacuum_eV": {"r²SCAN+rVV10": {"highest_filled": -4.69, "lowest_empty": -3.21}, "HSE06-D3(BJ)": {"highest_filled": -4.88, "lowest_empty": -3.06}}, "dipole_e_Å": 0.0}, {"state": "the arriving gas", "is": "a molecule of F₂", "lengths_Å": {"F73–F74": 1.4}, "bonded_neighbours_Å": {"F73": "F74 1.40", "F74": "F73 1.40"}, "hirshfeld_charges_e": {"F73": 0.0, "F74": 0.0}, "homo_lumo_gap_eV": {"r²SCAN+rVV10": 4.66, "HSE06-D3(BJ)": 7.13}}, {"state": "the surface after the step", "is": "a minimum", "lengths_Å": {"Ge46–F73": 1.77}, "bonded_neighbours_Å": {"Ge46": "F73 1.77, Ge40 2.44, Ge39 2.44, Ge37 2.44", "F73": "Ge46 1.77"}, "hirshfeld_charges_e": {"Ge46": 0.17, "F73": -0.26}, "gap_eV": {"r²SCAN+rVV10": 1.48, "HSE06-D3(BJ)": 1.81}, "band_edges_from_the_vacuum_eV": {"r²SCAN+rVV10": {"highest_filled": -4.99, "lowest_empty": -3.51}, "HSE06-D3(BJ)": {"highest_filled": -5.17, "lowest_empty": -3.36}}, "dipole_e_Å": -0.21}, {"state": "the leaving gas", "is": "a molecule of HF", "lengths_Å": {"H64–F74": 0.92}, "stiff_vibrations_per_cm": [4046], "bonded_neighbours_Å": {"H64": "F74 0.92", "F74": "H64 0.92"}, "hirshfeld_charges_e": {"H64": 0.22, "F74": -0.22}, "homo_lumo_gap_eV": {"r²SCAN+rVV10": 9.72, "HSE06-D3(BJ)": 10.72}}]}, "structures": {"about": "Positions in Å of the reacting groups and the atoms that hold them, with the vacuum along +z. The minima and saddles are r²SCAN+rVV10's. The slab is periodic in its plane, so two bonded atoms may be printed a cell apart.", "the surface before the step": "Ge37 2.00 8.08 14.06; Ge39 4.00 4.62 14.06; Ge40 6.00 8.08 14.06; Ge46 4.00 6.93 14.84; H64 4.01 6.92 16.39", "the surface after the step": "Ge37 1.98 8.10 14.06; Ge39 4.00 4.59 14.06; Ge40 6.03 8.10 14.06; Ge46 4.00 6.93 14.75; F73 4.01 6.93 16.52"}, "run_times": ["search for the step's paths with the learned potential PET-MAD and D3(BJ), 2 runs (74 atoms): 474 to 1,855 s each on 16 vCPUs (AMD EPYC, Intel Xeon).", "starts for a second search with the learned potential PET-MAD and D3(BJ), 2 runs (74 atoms): 104 to 196 s each on 8 vCPUs (AMD EPYC, Intel Xeon).", "searches for saddles and their ends with a learned potential, and not DFT, 2 runs (74 atoms): 148 to 151 s each on one shared H100.", "r²SCAN+rVV10 relaxation in VASP, with the learned potential PET-MAD choosing the steps, 4 runs (72 atoms): 393 to 628 s each on 32 vCPUs (AMD EPYC).", "r²SCAN+rVV10 single point in VASP, after a rough start in RPBE, 6 runs (72 to 74 atoms): 259 to 4,598 s each on 32 vCPUs (AMD EPYC).", "r²SCAN+rVV10 relaxation of a molecule in VASP, with the learned potential PET-MAD choosing the steps, 2 runs (2 atoms): 53 to 123 s each on 8 vCPUs (AMD EPYC).", "r²SCAN+rVV10 single point of a molecule in VASP, after a rough start in RPBE, 2 runs (2 atoms): 78 to 95 s each on 8 vCPUs (AMD EPYC).", "r²SCAN+rVV10 search for saddles and their ends in VASP, with the learned potential PET-MAD choosing the steps, 3 runs (74 atoms): 16,052 to 88,910 s each on 32 vCPUs (AMD EPYC).", "search for the lowest product with the learned potential PET-MAD and D3(BJ) (74 atoms): 113 s on 16 vCPUs (AMD EPYC).", "first guesses at the step's saddles with the learned potential PET-MAD and D3(BJ) (74 atoms): 338 s on 16 vCPUs (AMD EPYC).", "relaxations with a learned potential, and not DFT (72 atoms): 16 s on one shared H100.", "checks of the proposed structures with the learned potential PET-MAD and D3(BJ) (74 atoms): 16 s on 8 vCPUs (AMD EPYC).", "rev-vdW-DF2 single point of a molecule in VASP, after a rough start in RPBE, 2 runs (2 atoms): 37 to 82 s each on 8 vCPUs (AMD EPYC).", "RPBE single point of a molecule in VASP, after a rough start in RPBE, 2 runs (2 atoms): 17 to 48 s each on 8 vCPUs (AMD EPYC, Intel Xeon).", "HSE06-D3(BJ) single point of a molecule in VASP, after a rough start in RPBE, 2 runs (2 atoms): 23 to 30 s each on 8 vCPUs (AMD EPYC, Intel Xeon).", "rev-vdW-DF2 single point in VASP, after a rough start in RPBE, 4 runs (72 to 74 atoms): 210 to 1,391 s each on 16 vCPUs (AMD EPYC, Intel Xeon).", "RPBE single point in VASP, after a rough start in RPBE, 4 runs (72 to 74 atoms): 157 to 778 s each on 16 vCPUs (AMD EPYC, Intel Xeon).", "HSE06-D3(BJ) single point in VASP, after a rough start in RPBE, 4 runs (72 to 74 atoms): 581 to 19,073 s each on 32 vCPUs (AMD EPYC, Intel Xeon).", "r²SCAN+rVV10 force constants by finite differences in VASP, 4 runs (72 to 74 atoms): 2,738 to 5,179 s each on 32 vCPUs (AMD EPYC).", "r²SCAN+rVV10 force constants by finite differences in VASP, 2 runs (2 atoms): 269 to 323 s each on 8 vCPUs (AMD EPYC, Intel Xeon).", "search for open lines to the bond with the learned potential PET-MAD and D3(BJ) (74 atoms): 630 s on 16 vCPUs (AMD EPYC).", "r²SCAN+rVV10 search for a direct attack in VASP, with the learned potential PET-MAD choosing the steps (74 atoms): 15,998 s on 32 vCPUs (AMD EPYC)."]}